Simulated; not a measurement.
{"formula": "NaPb2OsO6", "space_group": "P2_1/c", "property": "band gap", "method": {"name": "HSE06, without phonons or spin–orbit coupling", "program": "dft", "known_error": "In our tests HSE06 and r²SCAN disagreed on which magnets are half-metals, as on Co₂MnSi and Co₂FeSi, and we have no test of one spin's gap against measurement."}, "notes": ["HSE06 exaggerates a metal's splitting of the spins, and can make a half-metal of one that really has no such gap, or no moments.", "The calculation keeps the crystal's symmetry, so it could miss a gap that needs orbitals or charges to order, or atoms to pair.", "Spin–orbit coupling, which is left out, can open a gap in a partly filled 4d or 5d shell.", "An atomic sphere holds only a third to three quarters of a 4d or 5d ion's spin.", "The remaining notes are on the crystal's structure and ground state.", "Without a U, r²SCAN can turn an insulating oxide or halide with moments into a metal.", "The magnetic orders were compared without spin–orbit coupling, which is strong on Os, and can change which is lowest.", "r²SCAN can give a metal moments that are too large, or that the real one lacks, and can choose the wrong order."], "values": {"band_gap_eV": 0.0, "gap_of_one_spin_eV": 1.13, "sizes_of_the_largest_moments_within_atomic_spheres_μB": {"Os": 0.53}}, "structure": {"cell": {"a": 5.629, "b": 5.953, "c": 9.807, "beta": 123.88}, "sites": [["Na", "2a", 0, 0, 0], ["Pb", "4e", 0.2325, 0.0503, 0.7391], ["Os", "2d", 0.5, 0, 0.5], ["O", "4e", 0.184, 0.1696, 0.4657], ["O", "4e", 0.2767, 0.7392, 0.4425], ["O", "4e", 0.3706, 0.0463, 0.2765]], "relaxed_in": "r²SCAN", "starting_structure": "a calculated one from the Alexandria database"}, "ground_state": {"method": "r²SCAN", "program": "dft", "energy_above_hull_meV_per_atom": 0, "band_gap_eV": 0.0, "band_gap_with_spin_orbit_eV": 0.0, "magnetic_order": "ferromagnetic"}, "notes_on_the_results": {"notes": ["The valence and conduction bands overlap, by at least 0.66 eV.", "It is a half-metal in HSE06: the minority spin has a gap of 1.13 eV, with the Fermi level about 0.8 eV above the gap's lower edge.", "In r²SCAN it isn't a half-metal."]}, "run_times": {"this_property": ["HSE06 single point with band energies, 2 runs (20 atoms, 60 k-points, bands at 15 k-points, spin-polarised): 1.7 to 5.2 min each on 16 vCPUs.", "PBEsol+U single point, 4 runs (20 atoms, 12 k-points, spin-polarised): 11 to 14 s each on 4 vCPUs (Intel Xeon), summing to 49 s.", "PBEsol+U search for the lowest filling of the orbitals (20 atoms, 12 k-points, spin-polarised, light settings): 2.5 min on 4 vCPUs (Intel Xeon).", "Together these used 2.1 vCPU-hours."]}}